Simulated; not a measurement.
{"formula": "Ca6Au5Ga", "space_group": "Immm", "property": "relaxed structure and formation energy", "method": {"name": "r²SCAN", "program": "dft", "known_error": "On alloys and other crystals with few anions or none in our tests, it missed measured formation enthalpies by 0.05 eV per atom and volumes by 1.5% on average. Its competing phases and elements may have used any of our builds. Put on one zero, their energies agreed within 0.13 meV per atom in nine of ten, but about one magnetic run in fifty ended in another state."}, "notes": ["A learned potential took the relaxation's first steps, and DFT finished it. No distortion of lower symmetry was looked for, except any that an order of spins or orbitals brings, so the crystal may be unstable against one.", "The values with spin–orbit coupling rest on a further run, with no atom moved. All the others leave it out.", "The hull is built from a list of measured and predicted phases of these elements, in the same method. Most of those were relaxed by a learned potential and then loosely by DFT, which in a few left the potential's cell as it was.", "In our tests the cohesive energies of 22 transition metals missed by 0.4 eV per atom on average, and a compound carries its elements' errors in proportion.", "The states at the Fermi level are averaged over about 0.1 eV.", "A label such as Ca1 counts that element's sites, in the structure's order.", "The formation energy is relative to fcc Ca, fcc Au and α-Ga.", "Our list of phases has no other structure of this formula, so none was compared."], "structure": {"cell": {"a": 5.095, "b": 7.231, "c": 15.357}, "sites": [["Ca", "4g", 0, 0.2482, 0], ["Ca", "8l", 0, 0.2503, 0.3321], ["Au", "2b", 0, 0.5, 0.5], ["Au", "4i", 0, 0, 0.1667], ["Au", "4j", 0.5, 0, 0.3376], ["Ga", "2c", 0.5, 0.5, 0]], "relaxed_in": "r²SCAN", "before_relaxation": {"source": "a calculated one from the Alexandria database", "space_group": "C2/m", "cell": {"a": 16.325, "b": 7.259, "c": 5.156, "beta": 107.76}, "sites": [["Ca", "4g", 0, 0.2482, 0], ["Ca", "8j", 0.168, 0.2496, 0.6683], ["Au", "2c", 0, 0, 0.5], ["Au", "4i", 0.167, 0, 0.1669], ["Au", "4i", 0.3379, 0, 0.8371], ["Ga", "2d", 0, 0.5, 0.5]]}}, "values": {"formation_energy_eV_per_atom": -0.754, "energy_above_hull_meV_per_atom": 46, "cohesive_energy_eV_per_atom": 3.46, "band_gap_eV": 0.0, "states_at_fermi_level_per_eV_per_atom": 0.57, "unenhanced_sommerfeld_coefficient_mJ_per_K2_per_mol_of_atoms": 1.33, "density_g_per_cm3": 7.6, "volume_Å3_per_atom": 23.57, "magnetic_order": "none", "formation_energy_with_spin_orbit_eV_per_atom": -0.758, "band_gap_with_spin_orbit_eV": 0.0, "states_at_fermi_level_with_spin_orbit_per_eV_per_atom": 0.51, "dimensions_of_bonding": 3, "is_polar": false, "nearest_neighbours_Å": {"Ca–Au": 3.09, "Ca–Ga": 3.13}, "neighbours": {"Ca1": "6 Au (2 at 3.09, 2 at 3.12 and 2 at 3.13 Å), 2 Ga at 3.13 Å and 6 Ca (1 at 3.59, 4 at 3.63 and 1 at 3.64 Å)", "Ca2": "7 Au at 3.12 to 3.17 Å, 1 Ga at 3.15 Å and 6 Ca at 3.58 to 3.63 Å", "Au1": "8 Ca (4 at 3.12 and 4 at 3.15 Å), 4 Au at 3.61 Å and 2 Ga at 3.62 Å", "Au2": "8 Ca (6 at 3.12 and 2 at 3.13 Å) and 6 Au (2 at 3.61, 2 at 3.62 and 2 at 3.66 Å)", "Au3": "8 Ca (2 at 3.09, 4 at 3.13 and 2 at 3.17 Å), 2 Ga at 3.56 Å and 4 Au (2 at 3.62 and 2 at 3.66 Å)", "Ga": "8 Ca (4 at 3.13 and 4 at 3.15 Å)"}, "lowest_mixture_of_other_formulas": [{"formula": "CaAu", "space_group": "P2_1/m", "share_of_atoms": 0.567, "formation_energy_eV_per_atom": -0.853, "structure_is_by_analogy": true}, {"formula": "Ca5Au4", "space_group": "P2_1/c", "share_of_atoms": 0.3, "formation_energy_eV_per_atom": -0.795, "structure_is_from": "the Materials Project"}, {"formula": "Ca3Ga5", "space_group": "Cmcm", "share_of_atoms": 0.133, "formation_energy_eV_per_atom": -0.588, "structure_is_from": "the Materials Project"}], "energy_above_that_mixture_meV_per_atom": 46}, "notes_on_the_results": {"notes": ["The crystal's relaxation began in space group C2/m with 12 atoms in the primitive cell, and ended within 0.03 Å of the higher symmetry of space group Immm.", "No lower state came from starting with parallel spins."]}, "run_times": {"relaxation_and_ground_state": ["The learned potential PET-MAD, first guess at the structure, which DFT may not use (12 atoms): 9 s on 4 vCPUs (Intel Xeon).", "r²SCAN single point, 2 runs (12 atoms): 15 s (135 k-points, light settings) and 20 s (48 k-points, spin-polarised) on 4 vCPUs (AMD EPYC).", "r²SCAN single point, 2 runs (12 atoms, 135 k-points, spin-polarised, light settings): 12 to 13 s each on 16 vCPUs (AMD EPYC).", "r²SCAN relaxation, 2 runs (12 atoms): 17 s (144 k-points, 7 steps) and 24 s (320 k-points, 4 steps) on 16 vCPUs (AMD EPYC).", "r²SCAN single point with band energies (12 atoms, 160 k-points, bands at 238 k-points): 30 s on 16 vCPUs (AMD EPYC).", "r²SCAN single point with density of states (12 atoms, 75 k-points, 600-point k-mesh for the density of states): 20 s on 16 vCPUs (AMD EPYC).", "r²SCAN+SOC single point with density of states (12 atoms, 75 k-points, 600-point k-mesh for the density of states): 66 s on 16 vCPUs (AMD EPYC).", "Together these used 51 vCPU-minutes."]}}